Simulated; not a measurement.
{"formula": "Pd5Ga2", "space_group": "Pnma", "property": "electric field gradients and quadrupole couplings", "method": {"name": "r²SCAN", "program": "our DFT code", "known_error": "In our tests on 74 crystals, 83 quadrupole couplings of various elements lay typically 10% from the measured ones, and within 25% four times in five, though small ones can be far off."}, "notes": ["The gradients are for atoms at rest. Vzz is the tensor's principal value of largest size. A coupling is the size of eQVzz/h, for the isotope's tabulated quadrupole moment Q (Stone, IAEA, INDC(NDS)-0833, 2021). A site's number counts its element's sites in the structure's order."], "caution": "Some of these results are doubtful; see the notes after them.", "structure": {"cell": {"a": 5.459, "b": 4.078, "c": 18.442}, "sites": [["Pd", "4c", 0.0334, 0.25, 0.0874], ["Pd", "4c", 0.0356, 0.25, 0.3815], ["Pd", "4c", 0.1421, 0.25, 0.2332], ["Pd", "4c", 0.1627, 0.25, 0.8201], ["Pd", "4c", 0.1687, 0.25, 0.5307], ["Ga", "4c", 0.1653, 0.25, 0.6763], ["Ga", "4c", 0.2034, 0.25, 0.9561]], "relaxed_in": "r²SCAN", "starting_structure": "a measured one from the Crystallography Open Database"}, "values": {"sites": {"Pd1": {"Vzz_1e21_V_per_m2": -4.74, "asymmetry": 0.25, "isotope": "105Pd", "quadrupole_coupling_size_MHz": 75.7, "highest_NQR_line_MHz": 22.4}, "Pd2": {"Vzz_1e21_V_per_m2": 4.69, "asymmetry": 0.98, "isotope": "105Pd", "quadrupole_coupling_size_MHz": 74.9, "highest_NQR_line_MHz": 19.9}, "Pd3": {"Vzz_1e21_V_per_m2": -4.74, "asymmetry": 0.73, "isotope": "105Pd", "quadrupole_coupling_size_MHz": 75.7, "highest_NQR_line_MHz": 20.9}, "Pd4": {"Vzz_1e21_V_per_m2": -6.33, "asymmetry": 0.35, "isotope": "105Pd", "quadrupole_coupling_size_MHz": 101, "highest_NQR_line_MHz": 29.6}, "Pd5": {"Vzz_1e21_V_per_m2": 2.7, "asymmetry": 0.75, "isotope": "105Pd", "quadrupole_coupling_size_MHz": 43.1, "highest_NQR_line_MHz": 11.9}, "Ga1": {"Vzz_1e21_V_per_m2": 5.56, "asymmetry": 0.31, "Vzz_axis": "at 86° to its shortest bond (to Pd)", "isotope": "69Ga", "quadrupole_coupling_size_MHz": 23.0, "highest_NQR_line_MHz": 11.7}, "Ga2": {"Vzz_1e21_V_per_m2": 4.52, "asymmetry": 0.12, "Vzz_axis": "at 68° to its shortest bond (to Pd)", "isotope": "69Ga", "quadrupole_coupling_size_MHz": 18.7, "highest_NQR_line_MHz": 9.37}}}, "ground_state": {"method": "r²SCAN", "program": "our DFT code", "energy_above_hull_meV_per_atom": 1, "magnetic_order": "none"}, "notes_on_the_results": {"notes": ["By Löwdin's projections, Ga1's p orbital along the axis of Vzz holds 0.66 electrons, and the two across it 0.71 each on average; Ga2's p orbital along the axis of Vzz holds 0.65 electrons, and the two across it 0.74 each on average. These counts move charge from anions to cations, so they compare only between sites with like neighbours, and to about 0.03 electron. In our tests an imbalance of under 0.2 electron followed the gradient poorly.", "The gradient at Pd1, Pd2, Pd3, Pd4 and Pd5 is what is left of large parts that cancel. In our repeats of gradients over 0.3 × 10²¹ V/m² that passed our other checks, our DFT code's and VASP's sizes differed by over a quarter at 3 of 36 sites of Pd and 12 of 55 of Pt.", "At Pd1, Pd2, Pd3, Pd4 and Pd5, a coarser mesh of k-points may change the gradient by up to a quarter, or by 0.04 × 10²¹ V/m² where it is small.", "Where the asymmetry is near 1, Vzz's sign and axis say little."]}, "run_times": {"this_property": ["Our DFT code, r²SCAN single point with electric field gradients, 2 runs (28 atoms): 14 s (140 k-points) and 42 s (252 k-points) on 16 vCPUs (AMD EPYC).", "Our DFT code, r²SCAN single point (28 atoms, 216 k-points): 50 s on 16 vCPUs (AMD EPYC).", "Together these used 28 vCPU-minutes."]}}